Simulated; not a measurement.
{"series": "Crystals in Pm-3m with 1 In and 1 X in the primitive cell: Hall coefficients", "what_changes": "the element X, and at times its site or the structure's type", "about": "These values are gathered from the members' own records, and the series may have further members that aren't given here. A pair of members is compared in the methods that have both. The methods disagree on it if two put it in opposite orders, each by more than any stated margin, and it's otherwise too close to tell if one is within that margin. Signs are counted likewise. A percentage is null where the mean size is within the margin. Agreement between methods doesn't show that they're right.", "quantities": [{"quantity": "the mean weak-field Hall coefficient at 295 K, for equal mean free paths, in 1e-10 m³/C", "methods_and_checks": ["Plane-wave PAW DFT, on perfect crystals at zero pressure, some of which may really be disordered, or stable only at another pressure or temperature. The main method is r²SCAN. Every method takes the main one's 0 K lattice. The transport is semiclassical, and the scattering isn't calculated: all states are assumed to have equal paths. The mean is a third of the Hall tensor's trace, and is negative for electrons. Our Hall coefficients missed their lab check, which was fixed beforehand for equal paths. In 15 nonmagnetic compounds at room temperature, two of them silicides and none an aluminide, the main method's differed from the measured ones by a median 59%, with one sign wrong, and 5 of 14 elements' signs were wrong too. For equal times the compounds' differed by 57%, with no sign wrong. With the phonons' own scattering they differed by 39%, with no sign wrong, in the 14 that gave a value. Most of the measurements are of films or were read off figures, and three doubtful ones were left out. Other studies of three of our worst misses, which we looked for only afterwards, differ from those used by up to tenfold and lie nearer to ours, so these figures may overstate our errors up to twofold."], "members": [{"member": "CaIn (Pm-3m)", "note": "Its lattice has imaginary harmonic phonons at 295 K in r²SCAN, of up to 1.7i meV. Whether the real crystal keeps this structure wasn't calculated. The mean Hall coefficient's sign depends on the scattering: r²SCAN's for equal paths is the opposite of that for equal times and the phonons' own scattering in PBEsol and RPBE, and so may be wrong.", "r²SCAN": 0.798, "PBEsol": 0.755, "LAK": 0.882, "HSE06": 0.812, "r²SCAN with spin–orbit coupling": 0.738}, {"member": "YIn (Pm-3m)", "r²SCAN": -6.12, "PBEsol": -6.01, "LAK": -6.47, "HSE06": -5.92, "r²SCAN with spin–orbit coupling": -6.16}, {"member": "RhIn (Pm-3m)", "note": "Its lattice has imaginary harmonic phonons at 295 K in r²SCAN, PBEsol and RPBE, of up to 2i meV. Whether the real crystal keeps this structure wasn't calculated. The mean Hall coefficient's sign depends on the scattering: r²SCAN's for equal paths is the opposite of that for equal times, and so may be wrong.", "r²SCAN": -1.85, "PBEsol": -1.75, "LAK": -2.04, "HSE06": -2.2, "r²SCAN with spin–orbit coupling": -1.89}, {"member": "PdIn (Pm-3m)", "r²SCAN": 0.649, "PBEsol": 0.464, "LAK": 0.682, "HSE06": 0.67, "r²SCAN with spin–orbit coupling": 0.652}, {"member": "LaIn (Pm-3m)", "note": "Its lattice has imaginary harmonic phonons at 295 K in PBEsol, of up to 1.3i meV. Whether the real crystal keeps this structure wasn't calculated. In PBEsol the program warned that its phonons hadn't converged with their meshes. The mean Hall coefficient's sign depends on the scattering: r²SCAN's for equal paths is the opposite of that for equal times and the phonons' own scattering in r²SCAN and RPBE, and so may be wrong.", "r²SCAN": 4.33, "PBEsol": 0.817, "LAK": 6.22, "HSE06": 5.82, "r²SCAN with spin–orbit coupling": 4.55}], "agreement": {"margin": 0.05, "all methods": {"on_each_member's_sign": {"agree": 5, "disagree": 0}, "on_each_pair's_order": {"agree": 10, "disagree": 0}}, "PBEsol against r²SCAN": {"on_each_member's_sign": {"agree": 5, "disagree": 0}, "on_each_pair's_order": {"agree": 10, "disagree": 0}, "mean_difference": -0.706, "mean_absolute_difference_as_percent_of_the_mean_size": 28.7, "mean_absolute_difference_in_changes_between_members_as_percent_of_their_mean_size": 32.0}, "LAK against r²SCAN": {"on_each_member's_sign": {"agree": 5, "disagree": 0}, "on_each_pair's_order": {"agree": 10, "disagree": 0}, "mean_difference": 0.293, "mean_absolute_difference_as_percent_of_the_mean_size": 18.5, "mean_absolute_difference_in_changes_between_members_as_percent_of_their_mean_size": 20.2}, "HSE06 against r²SCAN": {"on_each_member's_sign": {"agree": 5, "disagree": 0}, "on_each_pair's_order": {"agree": 10, "disagree": 0}, "mean_difference": 0.275, "mean_absolute_difference_as_percent_of_the_mean_size": 15.1, "mean_absolute_difference_in_changes_between_members_as_percent_of_their_mean_size": 16.4}, "r²SCAN with spin–orbit coupling against r²SCAN": {"on_each_member's_sign": {"agree": 5, "disagree": 0}, "on_each_pair's_order": {"agree": 10, "disagree": 0}, "mean_difference": 0.0166, "mean_absolute_difference_as_percent_of_the_mean_size": 2.6, "mean_absolute_difference_in_changes_between_members_as_percent_of_their_mean_size": 2.6}}}, {"quantity": "the mean weak-field Hall coefficient at 295 K, for equal relaxation times, in 1e-10 m³/C", "methods_and_checks": ["Plane-wave PAW DFT, on perfect crystals at zero pressure, some of which may really be disordered, or stable only at another pressure or temperature. The main method is r²SCAN. Every method takes the main one's 0 K lattice. The transport is semiclassical, and the scattering isn't calculated: all states are assumed to have equal times. The mean is a third of the Hall tensor's trace, and is negative for electrons. Our Hall coefficients missed their lab check, which was fixed beforehand for equal paths. In 15 nonmagnetic compounds at room temperature, two of them silicides and none an aluminide, the main method's differed from the measured ones by a median 59%, with one sign wrong, and 5 of 14 elements' signs were wrong too. For equal times the compounds' differed by 57%, with no sign wrong. With the phonons' own scattering they differed by 39%, with no sign wrong, in the 14 that gave a value. Most of the measurements are of films or were read off figures, and three doubtful ones were left out. Other studies of three of our worst misses, which we looked for only afterwards, differ from those used by up to tenfold and lie nearer to ours, so these figures may overstate our errors up to twofold."], "members": [{"member": "CaIn (Pm-3m)", "note": "Its lattice has imaginary harmonic phonons at 295 K in r²SCAN, of up to 1.7i meV. Whether the real crystal keeps this structure wasn't calculated. The mean Hall coefficient's sign depends on the scattering: r²SCAN's for equal paths is the opposite of that for equal times and the phonons' own scattering in PBEsol and RPBE, and so may be wrong.", "r²SCAN": -0.304, "PBEsol": -0.025, "LAK": -0.215, "HSE06": -0.189, "r²SCAN with spin–orbit coupling": -0.173}, {"member": "YIn (Pm-3m)", "r²SCAN": -11.8, "PBEsol": -13.1, "LAK": -12.2, "HSE06": -9.66, "r²SCAN with spin–orbit coupling": -11.9}, {"member": "RhIn (Pm-3m)", "note": "Its lattice has imaginary harmonic phonons at 295 K in r²SCAN, PBEsol and RPBE, of up to 2i meV. Whether the real crystal keeps this structure wasn't calculated. The mean Hall coefficient's sign depends on the scattering: r²SCAN's for equal paths is the opposite of that for equal times, and so may be wrong.", "r²SCAN": 1.81, "PBEsol": 1.79, "LAK": 1.82, "HSE06": 1.77, "r²SCAN with spin–orbit coupling": 1.85}, {"member": "PdIn (Pm-3m)", "r²SCAN": 0.458, "PBEsol": 0.439, "LAK": 0.496, "HSE06": 0.45, "r²SCAN with spin–orbit coupling": 0.47}, {"member": "LaIn (Pm-3m)", "note": "Its lattice has imaginary harmonic phonons at 295 K in PBEsol, of up to 1.3i meV. Whether the real crystal keeps this structure wasn't calculated. In PBEsol the program warned that its phonons hadn't converged with their meshes. The mean Hall coefficient's sign depends on the scattering: r²SCAN's for equal paths is the opposite of that for equal times and the phonons' own scattering in r²SCAN and RPBE, and so may be wrong.", "r²SCAN": -11.6, "PBEsol": -12.9, "LAK": -12.3, "HSE06": -12.6, "r²SCAN with spin–orbit coupling": -11.9}], "agreement": {"margin": 0.05, "all methods": {"on_each_member's_sign": {"agree": 4, "disagree": 0, "too_close_to_tell": 1}, "on_each_pair's_order": {"agree": 9, "disagree": 1}}, "PBEsol against r²SCAN": {"on_each_member's_sign": {"agree": 4, "disagree": 0, "too_close_to_tell": 1}, "on_each_pair's_order": {"agree": 10, "disagree": 0}, "mean_difference": -0.472, "mean_absolute_difference_as_percent_of_the_mean_size": 11.2, "mean_absolute_difference_in_changes_between_members_as_percent_of_their_mean_size": 11.3}, "LAK against r²SCAN": {"on_each_member's_sign": {"agree": 5, "disagree": 0}, "on_each_pair's_order": {"agree": 9, "disagree": 1}, "mean_difference": -0.193, "mean_absolute_difference_as_percent_of_the_mean_size": 4.8, "mean_absolute_difference_in_changes_between_members_as_percent_of_their_mean_size": 5.1}, "HSE06 against r²SCAN": {"on_each_member's_sign": {"agree": 5, "disagree": 0}, "on_each_pair's_order": {"agree": 9, "disagree": 1}, "mean_difference": 0.241, "mean_absolute_difference_as_percent_of_the_mean_size": 12.7, "mean_absolute_difference_in_changes_between_members_as_percent_of_their_mean_size": 16.4}, "r²SCAN with spin–orbit coupling against r²SCAN": {"on_each_member's_sign": {"agree": 5, "disagree": 0}, "on_each_pair's_order": {"agree": 9, "disagree": 0, "too_close_to_tell": 1}, "mean_difference": -0.0434, "mean_absolute_difference_as_percent_of_the_mean_size": 2.2, "mean_absolute_difference_in_changes_between_members_as_percent_of_their_mean_size": 2.6}}}, {"quantity": "the mean weak-field Hall coefficient at 295 K, for the phonons' own scattering, in 1e-10 m³/C", "methods_and_checks": ["Plane-wave PAW DFT, on perfect crystals at zero pressure, some of which may really be disordered, or stable only at another pressure or temperature. The main method is r²SCAN. The linearised Boltzmann equation was solved at 295 K, at each functional's own 0 K lattice and without spin–orbit coupling, with harmonic phonons and their couplings from density-functional perturbation theory. It leaves out thermal expansion, anharmonicity, defects and all other scattering. The mean is a third of the Hall tensor's trace, and is negative for electrons. Our Hall coefficients missed their lab check, which was fixed beforehand for equal paths. In 15 nonmagnetic compounds at room temperature, two of them silicides and none an aluminide, the main method's differed from the measured ones by a median 59%, with one sign wrong, and 5 of 14 elements' signs were wrong too. For equal times the compounds' differed by 57%, with no sign wrong. With the phonons' own scattering they differed by 39%, with no sign wrong, in the 14 that gave a value. Most of the measurements are of films or were read off figures, and three doubtful ones were left out. Other studies of three of our worst misses, which we looked for only afterwards, differ from those used by up to tenfold and lie nearer to ours, so these figures may overstate our errors up to twofold."], "members": [{"member": "CaIn (Pm-3m)", "note": "Its lattice has imaginary harmonic phonons at 295 K in r²SCAN, of up to 1.7i meV. Whether the real crystal keeps this structure wasn't calculated. In PBEsol the program warned that its phonons hadn't converged with their meshes. There's no value in r²SCAN.", "PBEsol": -1.89, "RPBE": -0.586}, {"member": "YIn (Pm-3m)", "r²SCAN": -7.94, "PBEsol": -10.2, "RPBE": -8.05}, {"member": "RhIn (Pm-3m)", "note": "Its lattice has imaginary harmonic phonons at 295 K in r²SCAN, PBEsol and RPBE, of up to 2i meV. Whether the real crystal keeps this structure wasn't calculated. There's no value in r²SCAN, PBEsol and RPBE."}, {"member": "PdIn (Pm-3m)", "r²SCAN": 0.687, "PBEsol": 0.719, "RPBE": 0.498}, {"member": "LaIn (Pm-3m)", "note": "Its lattice has imaginary harmonic phonons at 295 K in PBEsol, of up to 1.3i meV. Whether the real crystal keeps this structure wasn't calculated. In PBEsol the program warned that its phonons hadn't converged with their meshes. There's no value in PBEsol.", "r²SCAN": -8.81, "RPBE": -11.0}], "agreement": {"margin": 0.05, "all methods": {"on_each_member's_sign": {"agree": 4, "disagree": 0}, "on_each_pair's_order": {"agree": 5, "disagree": 0}}, "PBEsol against RPBE": {"on_each_member's_sign": {"agree": 3, "disagree": 0}, "on_each_pair's_order": {"agree": 3, "disagree": 0}, "mean_difference": -1.08, "mean_absolute_difference_as_percent_of_the_mean_size": 40.2, "mean_absolute_difference_in_changes_between_members_as_percent_of_their_mean_size": 27.7}, "r²SCAN against RPBE": {"on_each_member's_sign": {"agree": 3, "disagree": 0}, "on_each_pair's_order": {"agree": 3, "disagree": 0}, "mean_difference": 0.83, "mean_absolute_difference_as_percent_of_the_mean_size": 12.7, "mean_absolute_difference_in_changes_between_members_as_percent_of_their_mean_size": 18.1}}}, {"quantity": "the transverse magnetoresistance at 295 K, in 10 T and for a path of 10 nm, in %", "methods_and_checks": ["Plane-wave PAW DFT, on perfect crystals at zero pressure, some of which may really be disordered, or stable only at another pressure or temperature. The main method is r²SCAN. Every method takes the main one's 0 K lattice. The transport is semiclassical, and the scattering isn't calculated: all states are assumed to have equal paths. It's a mean over three axes at right angles, and has no lab check."], "members": [{"member": "CaIn (Pm-3m)", "note": "Its lattice has imaginary harmonic phonons at 295 K in r²SCAN, of up to 1.7i meV. Whether the real crystal keeps this structure wasn't calculated.", "r²SCAN": 1.3, "PBEsol": 1.5, "LAK": 1.2, "HSE06": 1.3, "r²SCAN with spin–orbit coupling": 1.1}, {"member": "YIn (Pm-3m)", "r²SCAN": 0.74, "PBEsol": 0.73, "LAK": 0.79, "HSE06": 0.71, "r²SCAN with spin–orbit coupling": 0.75}, {"member": "RhIn (Pm-3m)", "note": "Its lattice has imaginary harmonic phonons at 295 K in r²SCAN, PBEsol and RPBE, of up to 2i meV. Whether the real crystal keeps this structure wasn't calculated.", "r²SCAN": 0.75, "PBEsol": 0.72, "LAK": 0.76, "HSE06": 0.7, "r²SCAN with spin–orbit coupling": 0.74}, {"member": "PdIn (Pm-3m)", "r²SCAN": 0.52, "PBEsol": 0.51, "LAK": 0.51, "HSE06": 0.49, "r²SCAN with spin–orbit coupling": 0.51}, {"member": "LaIn (Pm-3m)", "note": "Its lattice has imaginary harmonic phonons at 295 K in PBEsol, of up to 1.3i meV. Whether the real crystal keeps this structure wasn't calculated. In PBEsol the program warned that its phonons hadn't converged with their meshes.", "r²SCAN": 0.58, "PBEsol": 1.1, "LAK": 0.41, "HSE06": 0.48, "r²SCAN with spin–orbit coupling": 0.56}], "agreement": {"margin": 0.01, "all methods": {"on_each_member's_sign": {"agree": 5, "disagree": 0}, "on_each_pair's_order": {"agree": 6, "disagree": 3, "too_close_to_tell": 1}}, "PBEsol against r²SCAN": {"on_each_member's_sign": {"agree": 5, "disagree": 0}, "on_each_pair's_order": {"agree": 7, "disagree": 2, "too_close_to_tell": 1}, "mean_difference": 0.134, "mean_absolute_difference_as_percent_of_the_mean_size": 19.8, "mean_absolute_difference_in_changes_between_members_as_percent_of_their_mean_size": 75.7}, "LAK against r²SCAN": {"on_each_member's_sign": {"agree": 5, "disagree": 0}, "on_each_pair's_order": {"agree": 8, "disagree": 1, "too_close_to_tell": 1}, "mean_difference": -0.044, "mean_absolute_difference_as_percent_of_the_mean_size": 8.7, "mean_absolute_difference_in_changes_between_members_as_percent_of_their_mean_size": 31.8}, "HSE06 against r²SCAN": {"on_each_member's_sign": {"agree": 5, "disagree": 0}, "on_each_pair's_order": {"agree": 8, "disagree": 0, "too_close_to_tell": 2}, "mean_difference": -0.042, "mean_absolute_difference_as_percent_of_the_mean_size": 5.4, "mean_absolute_difference_in_changes_between_members_as_percent_of_their_mean_size": 12.7}, "r²SCAN with spin–orbit coupling against r²SCAN": {"on_each_member's_sign": {"agree": 5, "disagree": 0}, "on_each_pair's_order": {"agree": 9, "disagree": 0, "too_close_to_tell": 1}, "mean_difference": -0.046, "mean_absolute_difference_as_percent_of_the_mean_size": 6.4, "mean_absolute_difference_in_changes_between_members_as_percent_of_their_mean_size": 24.9}}}]}